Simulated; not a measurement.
{"formula": "CaRhSn", "space_group": "P-62m", "property": "Mössbauer parameters", "of": {"nucleus": "119Sn"}, "method": {"name": "r²SCAN", "program": "dft", "known_error": "In our tests its isomer shifts missed 27 measured ones by 0.12 mm/s on average, and its splittings were typically a quarter off, and too large for tin(II)."}, "notes": ["The parameters are for atoms at rest. Velocities are for the γ ray of 23.87 keV. The splitting has the sign of eQVzz, for the excited level's tabulated quadrupole moment Q of −132 mb (Stone, IAEA, INDC(NDS)-0833, 2021).", "The isomer shift is against CaSnO₃ or SnO₂, from the density at the nucleus by a straight line that is fitted to the measured shifts of 27 sites. How well it ranks similar crystals hasn't been tested.", "Spin–orbit coupling is left out, which can move the gradients at and beside Sn. In our tests it moved some heavy elements' by next to nothing, and Bi's in Bi₂Se₃ by over half."], "caution": "The crystal's structure or ground state is in some doubt; see the notes after the results.", "structure": {"cell": {"a": 7.187, "c": 4.309}, "sites": [["Ca", "3f", 0.411, 0, 0], ["Rh", "1a", 0, 0, 0], ["Rh", "2d", "1/3", "2/3", 0.5], ["Sn", "3g", 0.7484, 0, 0.5]], "relaxed_in": "r²SCAN", "starting_structure": "a calculated one from the Alexandria database"}, "values": {"sites": {"Sn": {"isomer_shift_mm_per_s": 1.79, "quadrupole_splitting_mm_per_s": 0.68, "Vzz_1e21_V_per_m2": -8.23, "asymmetry": 0.02, "Vzz_axis": "along c"}}}, "ground_state": {"method": "r²SCAN", "program": "dft", "energy_above_hull_meV_per_atom": 72, "magnetic_order": "none"}, "notes_on_the_results": {"notes": ["By Löwdin's projections, Sn's valence shell holds 1.38 s and 2.82 p electrons, of which the p orbital along the axis of Vzz holds 1.05 electrons, and the two across it 0.89 each on average. These counts move charge from anions to cations, so they compare only between sites with like neighbours, and to about 0.03 electron. In our tests an imbalance of under 0.2 electron followed the gradient poorly. In a few test crystals an s electron was worth about +3.6 mm/s of shift, and a p electron −0.4.", "The remaining notes are on the crystal's structure and ground state.", "The crystal lies 72 meV per atom above another structure of this formula, one from OQMD in space group Pnma."]}, "run_times": {"this_property": ["r²SCAN single point with electric field gradients (9 atoms, 2,736 k-points): 29 s on 16 vCPUs (Intel Xeon).", "r²SCAN single point with electric field gradients (9 atoms, 1,215 k-points): 43 s on 4 vCPUs (Intel Xeon).", "r²SCAN single point (9 atoms, 588 k-points): 40 s on 4 vCPUs (Intel Xeon).", "Together these used 13 vCPU-minutes."]}}